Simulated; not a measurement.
{"material": "amorphous SiO₂/largely crystalline HfO₂ with an oxide layer of 75% Sn and 25% Ti", "family": "dipole layers between amorphous silica and largely crystalline hafnia", "design": {"dopant": "Ti", "codopant": "Sn", "share": 75}, "added_cations_1e14_per_cm2": {"Sn": 5.44, "Ti": 1.81}, "method": "Learned potentials made this structure. NEP89 quenched the two films, and PET-MAD relaxed them, and then, with every mass set to 25 u, melted the middle of the stack at 5000 K, held it at 3200 K for 4.5 ps, cooled it to 1400 K in 9 ps and then to 100 K, and relaxed it. r²SCAN at 500 eV (PAW, Γ point, dipole correction) then relaxed it for up to 12 steps, towards 0.12 eV/Å. Atoms tagged 0 stayed where the potentials put them, and those tagged 2 moved as one body. The undoped stacks' and crystalline oxides' values were calculated beforehand in the DFT code, with the same PAW files. A threshold shift is the vacuum step of a blank, which is the same stack with a layer of HfO₂, less this stack's.", "check_against_measurements": "This method missed its check: for six elements, differences between mean shifts were 0.32 V off, where 0.25 was allowed and predicting no change gives 0.44. That supports a large change's direction, and not its size. The other quantities are unchecked. No measured shift was compared for Sn. Measured with Ti alone, in other stacks: about +0.25 V for 1 nm of its oxide (Maeng et al., Applied Physics Letters 96, 082905, 2010).", "limits": "There is no silicon channel, gate metal or fixed charge, and the layer was put at the interface by hand. The potentials have no explicit long-range electrostatics. PET-MAD's energies favour large dipoles more than r²SCAN's do, so it probably exaggerates differences between layers. The slab's free faces can set its gap. The melt's height is fixed by an assumed volume for each oxide, which the added thickness mostly repeats.", "note": "This is one small glass. Its step scatters from glass to glass by 0.6 to 1.2 V, depending on the layer, so only the mean of many is a prediction. A state's shares are as the DFT code divides it among the atoms, and another division would give other shares.", "zero_of_the_shifts": "The blank only adds HfO₂ to HfO₂, which should shift nothing, yet its vacuum step lies 0.26 ± 0.05 V from that of the stack with no layer, for an unknown cause. So the zero of these shifts is unsure by about that much, and those from the blank were mostly more negative than the measured ones. This layer's mean shift is negative from the blank and positive from the stack with no layer, so the calculation doesn't show which way it moves a threshold.", "threshold_shift_of_all_cells_V": {"mean": -0.177, "standard_error": 0.064, "cells": 120, "mean_from_the_stack_with_no_layer": 0.059}, "left_out_of_the_mean_because": "the gap was under 0.2 eV", "r2SCAN": {"vacuum_step_hafnia_less_silica_eV": -1.702, "slab_gap_eV": 0.087, "highest_filled_state_shares": {"O": 0.71, "Si": 0.02, "Hf": 0.0, "Sn": 0.27, "Ti": 0.0}, "lowest_empty_state_shares": {"O": 0.87, "Si": 0.01, "Hf": 0.01, "Sn": 0.12, "Ti": 0.0}, "threshold_shift_V": -0.194, "largest_force_left_eV_per_angstrom": 0.899, "dopants": {"Sn": {"effective_coordination_number": 4.73, "oxygen_bond_angstrom": 2.029, "share_of_its_oxygens_on_Si": 0.3, "share_of_its_oxygens_on_Hf": 0.61}, "Ti": {"effective_coordination_number": 4.48, "oxygen_bond_angstrom": 1.889, "share_of_its_oxygens_on_Si": 0.2, "share_of_its_oxygens_on_Hf": 0.8}}, "Si_O_Si_bridges": 41, "oxygens_on_one_Si": 14, "O_O_bonds": 0}, "structure_from_the_learned_potentials": {"cell_angstrom": [10.5, 10.5, 29.0], "elements": "O O O O Si Si O Si Si Si Si O O Si O O O O Si O O O Si O O O Si Si O Si Si Si Si O O O O Si O O O Si O Si O O O O Si O O O O O O Si Si O Si O O O O O Si O O O O Si O O Hf O O O O O O O O O O O O O O Hf O Hf O Hf O O Hf O O O O O Hf Hf O Hf O O O O O Hf O Hf Hf Hf O Hf O Hf O Hf O O O O O O Hf Hf Hf O Hf O O O Hf Hf Hf O O O O Hf Hf O O O O Sn Sn O O O O O O O O Sn O Sn O Sn O O Sn Ti O Ti", "tags": "111001101011111101001001001001000101011101111011100000110100111010100101112111121122211222112212121121212222222112221212121211122212112121121112111111111111111111111111", "positions_angstrom": [[1.865, 6.174, 13.316], [10.191, 7.32, 12.665], [7.641, 7.728, 12.011], [1.158, 9.436, 7.093], [10.282, 9.322, 7.899], [7.23, 6.164, 12.004], [5.514, 0.159, 14.746], [3.871, 9.848, 6.407], [7.236, 3.96, 13.991], [7.702, 5.45, 6.358], [4.238, 0.036, 9.231], [5.717, 10.045, 9.615], [1.149, 5.877, 10.786], [8.979, 8.398, 12.698], [6.154, 2.798, 14.372], [10.274, 3.39, 11.745], [6.388, 6.367, 6.159], [0.371, 1.106, 10.607], [8.786, 3.986, 8.752], [4.925, 8.612, 6.237], [10.262, 4.525, 9.067], [4.45, 1.598, 8.728], [5.206, 7.167, 6.92], [6.677, 5.373, 13.334], [5.641, 7.363, 8.485], [8.546, 9.056, 5.319], [3.336, 8.812, 11.358], [4.771, 2.083, 7.215], [7.656, 3.997, 5.624], [1.244, 4.678, 9.709], [1.164, 9.407, 5.481], [3.706, 4.853, 7.815], [9.131, 0.048, 5.722], [4.646, 5.106, 9.122], [3.899, 6.18, 6.88], [8.122, 3.408, 10.099], [9.299, 10.493, 7.352], [8.764, 3.814, 11.548], [3.01, 4.214, 18.4], [4.06, 7.56, 10.542], [9.624, 7.906, 7.438], [9.763, 10.45, 10.515], [6.102, 2.049, 16.793], [8.96, 7.467, 16.599], [4.068, 9.244, 12.715], [0.422, 7.996, 5.073], [1.828, 3.29, 10.318], [6.142, 6.038, 10.851], [5.084, 6.554, 9.779], [3.931, 3.467, 6.983], [6.352, 2.299, 7.083], [4.395, 0.877, 6.172], [0.125, 0.099, 5.015], [2.744, 9.601, 5.222], [1.325, 2.69, 16.666], [0.985, 2.383, 11.369], [9.46, 7.758, 5.803], [8.346, 0.496, 10.018], [7.792, 2.586, 6.429], [8.871, 6.288, 5.583], [5.003, 8.178, 15.028], [7.934, 3.156, 12.742], [5.972, 9.342, 17.256], [8.246, 1.367, 5.44], [6.315, 1.479, 15.317], [8.867, 2.793, 7.641], [1.796, 1.946, 12.652], [2.251, 5.004, 8.514], [7.91, 5.144, 7.964], [1.142, 6.89, 12.044], [3.472, 9.816, 7.995], [10.402, 9.362, 9.481], [9.92, 4.093, 16.252], [8.482, 4.375, 18.174], [1.507, 9.521, 23.982], [3.34, 7.876, 18.655], [0.85, 7.826, 18.26], [9.026, 9.095, 16.575], [5.819, 5.849, 20.412], [6.75, 6.023, 23.984], [2.937, 9.75, 20.303], [2.622, 6.47, 16.475], [1.822, 7.771, 22.165], [9.565, 9.526, 23.932], [9.561, 6.03, 23.939], [5.404, 9.53, 20.232], [0.375, 0.339, 17.887], [5.602, 0.773, 23.553], [4.352, 4.28, 21.972], [8.194, 6.027, 22.463], [3.124, 9.356, 16.667], [4.868, 7.571, 19.979], [4.352, 0.774, 21.967], [7.077, 4.275, 22.169], [7.092, 5.886, 18.696], [7.076, 0.775, 22.168], [3.221, 6.002, 20.3], [4.308, 6.033, 23.93], [7.433, 7.147, 16.178], [8.953, 7.011, 18.17], [5.606, 4.275, 23.556], [4.281, 0.76, 19.896], [7.076, 7.775, 22.171], [4.46, 4.366, 19.85], [1.825, 0.773, 22.165], [9.604, 0.775, 21.978], [9.564, 2.525, 23.934], [6.751, 9.525, 23.985], [1.822, 4.277, 22.159], [2.94, 9.523, 22.449], [4.309, 9.526, 23.922], [9.855, 0.731, 19.733], [1.958, 9.576, 18.465], [0.359, 0.773, 23.56], [9.603, 4.277, 21.98], [5.601, 7.774, 23.557], [0.45, 3.826, 14.622], [0.36, 4.274, 23.56], [5.151, 6.276, 17.95], [0.357, 7.772, 23.563], [0.426, 9.532, 20.054], [1.506, 6.02, 23.983], [8.46, 9.548, 20.33], [1.506, 2.527, 23.976], [8.494, 5.911, 20.349], [0.489, 4.737, 17.989], [7.396, 2.503, 18.21], [2.942, 6.025, 22.451], [8.192, 9.525, 22.461], [4.309, 2.526, 23.921], [9.829, 4.328, 19.75], [6.75, 2.524, 23.98], [2.942, 1.04, 18.364], [3.504, 2.596, 20.387], [8.194, 2.524, 22.459], [9.933, 7.726, 19.829], [2.941, 2.526, 22.447], [8.364, 0.564, 18.293], [8.565, 2.548, 20.196], [9.604, 7.772, 21.979], [0.562, 6.042, 20.124], [1.972, 6.102, 18.552], [6.905, 9.089, 15.403], [4.351, 7.773, 21.969], [3.12, 1.197, 14.959], [6.124, 1.229, 19.304], [0.583, 2.526, 19.602], [1.462, 2.113, 14.598], [6.936, 9.787, 18.963], [0.024, 0.774, 15.046], [8.41, 8.76, 14.126], [10.125, 6.566, 15.825], [6.783, 7.794, 19.229], [7.729, 0.591, 15.439], [8.191, 4.314, 15.225], [6.1, 3.941, 18.833], [1.828, 8.272, 11.566], [1.422, 7.077, 15.004], [9.13, 2.344, 16.873], [4.346, 7.732, 16.839], [9.484, 9.723, 11.937], [3.566, 9.811, 14.603], [1.746, 8.891, 14.449], [8.607, 5.414, 11.59], [6.683, 0.457, 11.143], [9.512, 0.504, 16.424], [3.253, 10.191, 10.464], [1.962, 2.639, 18.281]]}, "structure_after_r2SCAN": {"cell_angstrom": [10.5, 10.5, 29.0], "elements": "O O O O Si Si O Si Si Si Si O O Si O O O O Si O O O Si O O O Si Si O Si Si Si Si O O O O Si O O O Si O Si O O O O Si O O O O O O Si Si O Si O O O O O Si O O O O Si O O Hf O O O O O O O O O O O O O O Hf O Hf O Hf O O Hf O O O O O Hf Hf O Hf O O O O O Hf O Hf Hf Hf O Hf O Hf O Hf O O O O O O Hf Hf Hf O Hf O O O Hf Hf Hf O O O O Hf Hf O O O O Sn Sn O O O O O O O O Sn O Sn O Sn O O Sn Ti O Ti", "tags": "111001101011111101001001001001000101011101111011100000110100111010100101112111121122211222112212121121212222222112221212121211122212112121121112111111111111111111111111", "positions_angstrom": [[2.113, 6.018, 13.29], [10.328, 7.102, 12.875], [7.803, 7.674, 12.065], [1.158, 9.436, 7.093], [10.282, 9.322, 7.899], [7.286, 6.122, 12.047], [5.812, 0.133, 14.945], [3.871, 9.848, 6.407], [7.387, 3.924, 14.032], [7.702, 5.45, 6.358], [4.258, 0.04, 9.22], [5.784, 10.066, 9.554], [1.193, 5.876, 10.822], [9.162, 8.236, 12.829], [6.382, 2.803, 14.667], [10.18, 3.307, 11.848], [6.388, 6.367, 6.159], [0.575, 1.028, 10.988], [8.786, 3.986, 8.752], [4.925, 8.612, 6.237], [10.252, 4.527, 9.124], [4.45, 1.598, 8.728], [5.206, 7.167, 6.92], [6.807, 5.369, 13.434], [5.641, 7.363, 8.485], [8.546, 9.056, 5.319], [3.409, 8.74, 11.4], [4.771, 2.083, 7.215], [7.656, 3.997, 5.624], [1.249, 4.681, 9.724], [1.164, 9.407, 5.481], [3.706, 4.853, 7.815], [9.131, 0.048, 5.722], [4.663, 5.092, 9.128], [3.899, 6.18, 6.88], [8.103, 3.334, 10.058], [9.299, 10.493, 7.352], [8.69, 3.716, 11.515], [3.294, 4.138, 18.687], [4.071, 7.508, 10.544], [9.624, 7.906, 7.438], [10.0, 10.364, 10.714], [6.35, 2.028, 17.042], [9.254, 7.489, 16.855], [4.242, 9.115, 12.744], [0.422, 7.996, 5.073], [1.783, 3.302, 10.402], [6.168, 6.087, 10.913], [5.123, 6.524, 9.779], [3.931, 3.467, 6.983], [6.352, 2.299, 7.083], [4.395, 0.877, 6.172], [0.125, 0.099, 5.015], [2.744, 9.601, 5.222], [2.057, 2.492, 16.849], [1.029, 2.469, 11.574], [9.46, 7.758, 5.803], [8.503, 0.39, 10.372], [7.792, 2.586, 6.429], [8.871, 6.288, 5.583], [5.323, 8.131, 15.195], [7.777, 3.08, 12.666], [6.198, 9.308, 17.468], [8.246, 1.367, 5.44], [6.59, 1.46, 15.568], [8.867, 2.793, 7.641], [1.884, 2.441, 12.913], [2.251, 5.004, 8.514], [7.91, 5.144, 7.964], [1.267, 6.793, 12.144], [3.472, 9.816, 7.995], [10.525, 9.443, 9.483], [9.982, 4.213, 16.513], [8.711, 4.425, 18.3], [1.784, 9.473, 24.238], [3.663, 7.883, 18.734], [1.148, 7.734, 18.558], [9.334, 9.102, 16.692], [6.035, 5.884, 20.645], [7.026, 5.974, 24.241], [3.288, 9.559, 20.558], [2.934, 6.231, 16.717], [2.098, 7.722, 22.422], [9.842, 9.478, 24.189], [9.838, 5.982, 24.196], [5.75, 9.508, 20.545], [0.634, 0.287, 18.091], [5.879, 0.725, 23.81], [4.629, 4.232, 22.228], [8.471, 5.978, 22.719], [3.246, 9.203, 16.637], [5.057, 7.613, 20.235], [4.629, 0.725, 22.223], [7.354, 4.227, 22.425], [7.314, 5.881, 18.969], [7.353, 0.726, 22.425], [3.475, 6.01, 20.501], [4.585, 5.985, 24.186], [7.741, 7.155, 16.39], [9.196, 7.103, 18.441], [5.883, 4.226, 23.813], [4.586, 0.672, 20.186], [7.353, 7.726, 22.428], [4.727, 4.341, 20.138], [2.102, 0.725, 22.421], [9.881, 0.726, 22.235], [9.84, 2.476, 24.19], [7.028, 9.476, 24.241], [2.099, 4.229, 22.416], [3.217, 9.474, 22.705], [4.586, 9.477, 24.178], [10.13, 0.7, 19.981], [2.192, 9.488, 18.77], [0.636, 0.724, 23.816], [9.88, 4.229, 22.236], [5.878, 7.726, 23.814], [1.078, 4.206, 15.233], [0.637, 4.225, 23.817], [5.44, 6.142, 18.072], [0.634, 7.723, 23.82], [0.74, 9.52, 20.285], [1.783, 5.971, 24.239], [8.756, 9.48, 20.54], [1.783, 2.478, 24.232], [8.76, 5.861, 20.568], [0.74, 4.623, 18.207], [7.643, 2.467, 18.475], [3.219, 5.976, 22.708], [8.469, 9.476, 22.717], [4.586, 2.477, 24.177], [10.1, 4.278, 19.986], [7.027, 2.476, 24.237], [3.269, 0.835, 18.63], [3.764, 2.519, 20.592], [8.471, 2.476, 22.716], [10.222, 7.676, 20.12], [3.218, 2.478, 22.703], [8.639, 0.533, 18.511], [8.85, 2.521, 20.383], [9.881, 7.723, 22.235], [0.823, 5.936, 20.362], [2.224, 5.983, 18.776], [7.225, 9.081, 15.636], [4.628, 7.725, 22.225], [3.314, 1.002, 14.733], [6.394, 1.181, 19.53], [0.865, 2.45, 19.799], [1.778, 2.178, 14.876], [7.216, 9.751, 19.195], [0.264, 0.987, 15.248], [8.556, 8.711, 14.201], [10.348, 6.478, 16.124], [6.954, 7.78, 19.401], [8.015, 0.595, 15.696], [8.574, 4.215, 15.095], [6.41, 3.894, 19.198], [1.915, 8.227, 11.749], [1.67, 6.296, 15.19], [9.445, 2.38, 17.137], [4.597, 7.548, 16.959], [9.807, 9.468, 12.033], [3.932, 9.649, 14.67], [2.338, 8.246, 14.884], [8.608, 5.328, 11.573], [6.832, -0.18, 11.226], [9.823, 0.537, 16.676], [3.372, 10.13, 10.522], [2.341, 2.513, 18.562]]}, "run_times": ["melt and quench of 2 cells with the learned potential PET-MAD, 64 runs (168 atoms): 2,033 to 5,583 s each on 4 vCPUs (AMD EPYC, Intel Xeon).", "r²SCAN relaxation, 127 runs (168 atoms): 109 to 1,089 s each on 16 vCPUs (AMD EPYC, Intel Xeon).", "HSE06 single point, 3 runs (168 atoms): 490 to 1,494 s each on 16 vCPUs (AMD EPYC, Intel Xeon)."]}